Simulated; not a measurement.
{"material": "Co(0001) on HfO₂(111) (baddeleyite structure)", "family": "metal films on oxides and halides", "design": {"metal": "Co(0001)", "substrate": "HfO2(111)"}, "interface": "Co(0001) on HfO₂(111) (baddeleyite structure)", "metal_structure": "hcp", "model": "A clean film on a clean face, at 0 K. It is strained to a common cell with at least six of its atoms to a layer, and never to a smaller one or a multiple of that, even where the two lattices match, so it usually meets the face at many different sites. The work of adhesion is the work to part them, or twice the metal's surface energy if that is less. The contact angle follows from it by the Young–Dupré equation.", "method": "r²SCAN+rVV10 with PAW at 450 eV, in the DFT code. The learned potential PET-MAD searched for the face's reconstruction and the film's placing, and DFT relaxed the lowest that it found, with the ceramic's lower half held and the film's outer layers rigid. There is no dipole correction. Each material's crystal and surface energy, and an insulator's band edges, were calculated once beforehand, and aren't among this design's timed runs.", "check_against_measurements": {"summary": "The work of adhesion was compared with published wetting, mostly read at second hand (Harding 1970, Ogino 1973, Li 1992, Gladkikh 2015, and others). Nearly all is of liquid drops, whose works were divided by 0.78, the median ratio of the liquids' measured tensions to the calculated surface energies. On 46 pairs, changes were 0.73 J/m² off, against 0.84 for predicting none, but changes of substrate alone were no better than predicting none, and Fe, Co and Ni on silica came out about 1 J/m² too low. So the least change is supported only for a change of metal. A single contact angle, fitted to all pairs, does better, at 0.60. Pairs that reacted in the laboratory were left out, though some are allowed here, such as Ti on MgO. The angle was not scored, and the height and the barrier are unchecked. Three pairs that were found later, on Y₂O₃ and BaTiO₃, were missed by 0.4 to 0.6 J/m², and leave those figures nearly as they are. Only 16 of the listed crystals were compared, so the rest are unchecked, as are films of Sb, Bi and compounds.", "properties": {"work of adhesion": {"bar": "missed, with an error in a change of 0.73 J/m² where at most 0.45 was allowed, and 73% of signs right where 80% were needed", "least_change_taken_as_resolved": "0.8 J/m²"}}, "failed": {"a work of adhesion's change between two substrates": "an error in a change of 0.68 J/m², against a bar of 0.45 and 0.60 for predicting no change"}}, "warnings": ["The pair was screened for reactions by a potential with no spin, which can miss this metal's."], "work_of_adhesion_J_per_m2": 1.3, "work_to_part_J_per_m2": 1.3, "work_to_part_before_sides_relax_J_per_m2": 1.73, "work_to_part_by_PET_MAD_J_per_m2": 1.49, "given_back_as_sides_relax_J_per_m2": {"film": 0.22, "ceramic": 0.22}, "contact_angle_degrees": 119, "metal_surface_energy_J_per_m2": 2.55, "ceramic_surface_energy_mean_of_both_faces_J_per_m2": 1.7, "first_layer_above_highest_ceramic_atom_angstrom": 1.72, "first_layer_to_nearest_ceramic_atom": {"Co–O": {"least_angstrom": 1.98, "mean_angstrom": 2.46, "film_atoms": 9, "film_atoms_near_the_least": 5, "near_means_within_angstrom": 0.35}, "Co–Hf": {"least_angstrom": 2.86, "mean_angstrom": 3.13, "film_atoms": 9, "film_atoms_near_the_least": 7, "near_means_within_angstrom": 0.35}}, "in_the_top_angstrom_of_a_cell_of_the_bare_face": "4 O and 1 Hf", "area_angstrom2": 48.7, "film_principal_strains": [0.068, -0.0368], "angle_as_laid_between_film_shortest_in_plane_bond_and_face_shortest_repeat_degrees": 0.0, "k_mesh": [4, 4, 1], "electron_barrier_with_HSE06_edges_eV": 2.01, "ceramic_HSE06_gap_on_its_mesh_eV": 5.71, "barrier_range_over_the_middle_atoms_eV": 0.87, "barrier_definition": "The bulk's HSE06 conduction edge, lined up on the electrostatic potential at the slab's middle atoms, less the slab's r²SCAN+rVV10 Fermi level. The range is the span of those atoms' line-ups. That span is between single sites of a thin, relaxed slab, and isn't the mean's error. In 173 test designs the innermost atoms alone moved the mean by at most about 0.25 eV.", "bulk_HSE06_and_r2SCAN_edges_seconds_on_16_CPUs": 60, "crystals": ["HfO₂ is indexed in P21/c, with a = 5.092 Å, b = 5.184 Å, c = 5.259 Å, β = 99.3°, as DFT relaxed it."], "structure_relaxed_by_PET_MAD": {"cell_angstrom": [[7.267, 0.0, 0.0], [-3.101, 6.702, 0.0], [0.0, 0.0, 26.167]], "elements": ["O", "O", "O", "O", "Hf", "Hf", "Hf", "Hf", "O", "O", "O", "O", "O", "O", "O", "O", "Hf", "Hf", "Hf", "Hf", "O", "O", "O", "O", "O", "O", "O", "O", "Hf", "Hf", "Hf", "Hf", "O", "O", "O", "O", "Co", "Co", "Co", "Co", "Co", "Co", "Co", "Co", "Co", "Co", "Co", "Co", "Co", "Co", "Co", "Co", "Co", "Co", "Co", "Co", "Co", "Co", "Co", "Co", "Co", "Co", "Co", "Co", "Co", "Co", "Co", "Co", "Co", "Co", "Co", "Co"], "positions_angstrom": [[3.306, 3.54, 5.5], [-1.061, 2.864, 5.762], [1.013, 5.406, 5.832], [-2.454, 6.222, 6.024], [2.962, 5.24, 6.432], [-0.739, 4.831, 6.506], [4.325, 2.302, 6.684], [0.366, 1.568, 6.77], [5.73, 0.674, 7.08], [2.417, 1.566, 7.152], [4.611, 4.088, 7.614], [0.294, 3.426, 7.744], [-0.493, 5.786, 8.302], [2.439, 5.121, 8.471], [0.431, 0.906, 8.705], [4.34, 1.838, 8.887], [2.438, 0.87, 9.251], [5.83, 0.379, 9.336], [0.58, 4.411, 9.484], [4.006, 3.925, 9.597], [2.132, 2.958, 9.976], [-1.267, 3.881, 10.175], [0.908, 6.325, 10.36], [3.898, 5.748, 10.466], [6.079, 1.339, 11.139], [1.958, 0.761, 11.347], [4.019, 3.328, 11.675], [0.664, 4.075, 11.767], [-1.239, 3.14, 12.154], [2.201, 2.648, 12.199], [4.142, 6.632, 12.282], [0.37, 6.146, 12.425], [-1.543, 5.293, 12.748], [2.389, 5.851, 12.894], [0.302, 1.846, 13.015], [3.619, 1.337, 13.277], [4.332, 8.118, 14.831], [6.283, 3.5, 14.971], [1.825, 8.094, 14.796], [5.334, 5.642, 14.665], [3.877, 3.56, 14.919], [6.745, 7.955, 14.861], [2.774, 5.709, 14.754], [8.728, 3.568, 14.923], [7.659, 5.687, 15.088], [7.531, 2.712, 16.795], [6.447, 4.919, 16.821], [5.082, 2.7, 16.774], [5.458, 7.144, 16.679], [4.092, 5.053, 16.682], [9.919, 2.686, 16.763], [3.048, 7.226, 16.667], [8.991, 4.947, 16.797], [7.919, 7.225, 16.805], [4.269, 7.968, 18.663], [6.337, 3.5, 18.663], [1.847, 7.968, 18.663], [5.303, 5.734, 18.663], [3.914, 3.5, 18.663], [6.691, 7.968, 18.663], [2.881, 5.734, 18.663], [8.759, 3.5, 18.663], [7.725, 5.734, 18.663], [7.489, 2.756, 20.666], [6.455, 4.99, 20.666], [5.066, 2.756, 20.666], [5.421, 7.224, 20.666], [4.033, 4.99, 20.666], [9.911, 2.756, 20.666], [2.999, 7.224, 20.666], [8.877, 4.99, 20.666], [7.843, 7.224, 20.666]]}, "structure_relaxed_by_DFT": {"cell_angstrom": [[7.267, 0.0, 0.0], [-3.101, 6.702, 0.0], [0.0, 0.0, 26.167]], "elements": ["O", "O", "O", "O", "Hf", "Hf", "Hf", "Hf", "O", "O", "O", "O", "O", "O", "O", "O", "Hf", "Hf", "Hf", "Hf", "O", "O", "O", "O", "O", "O", "O", "O", "Hf", "Hf", "Hf", "Hf", "O", "O", "O", "O", "Co", "Co", "Co", "Co", "Co", "Co", "Co", "Co", "Co", "Co", "Co", "Co", "Co", "Co", "Co", "Co", "Co", "Co", "Co", "Co", "Co", "Co", "Co", "Co", "Co", "Co", "Co", "Co", "Co", "Co", "Co", "Co", "Co", "Co", "Co", "Co"], "positions_angstrom": [[3.306, 3.54, 5.5], [-1.061, 2.864, 5.762], [1.013, 5.406, 5.832], [-2.454, 6.222, 6.024], [2.962, 5.24, 6.432], [-0.739, 4.831, 6.506], [4.325, 2.302, 6.684], [0.366, 1.568, 6.77], [5.73, 0.674, 7.08], [2.417, 1.566, 7.152], [4.611, 4.088, 7.614], [0.294, 3.426, 7.744], [-0.493, 5.786, 8.302], [2.439, 5.121, 8.471], [0.431, 0.906, 8.705], [4.34, 1.838, 8.887], [2.438, 0.87, 9.251], [5.83, 0.379, 9.336], [0.58, 4.411, 9.484], [4.007, 3.924, 9.613], [2.128, 2.957, 9.962], [-1.268, 3.893, 10.157], [0.895, 6.338, 10.345], [3.858, 5.73, 10.479], [6.116, 1.373, 11.097], [1.916, 0.741, 11.286], [4.025, 3.273, 11.675], [0.682, 4.084, 11.754], [-1.218, 3.157, 12.132], [2.182, 2.604, 12.162], [4.146, 6.648, 12.285], [0.356, 6.158, 12.389], [-1.548, 5.281, 12.695], [2.348, 5.996, 12.85], [0.308, 1.872, 13.009], [3.429, 1.287, 13.28], [4.268, 8.031, 14.936], [6.212, 3.463, 15.188], [1.781, 8.072, 14.902], [5.288, 5.628, 14.794], [3.776, 3.545, 15.063], [6.656, 8.0, 15.022], [2.737, 5.745, 14.802], [8.632, 3.558, 15.076], [7.588, 5.704, 15.211], [7.596, 2.547, 16.978], [6.605, 4.82, 17.066], [5.137, 2.579, 17.012], [5.552, 7.025, 16.859], [4.201, 4.886, 16.888], [9.992, 2.618, 16.975], [3.13, 7.082, 16.81], [9.075, 4.886, 16.957], [7.991, 7.139, 16.986], [4.166, 7.989, 18.958], [6.234, 3.521, 18.958], [1.744, 7.989, 18.958], [5.2, 5.755, 18.958], [3.812, 3.521, 18.958], [6.588, 7.989, 18.958], [2.778, 5.755, 18.958], [8.656, 3.521, 18.958], [7.622, 5.755, 18.958], [7.386, 2.777, 20.962], [6.352, 5.011, 20.962], [4.964, 2.777, 20.962], [5.318, 7.245, 20.962], [3.93, 5.011, 20.962], [9.808, 2.777, 20.962], [2.896, 7.245, 20.962], [8.774, 5.011, 20.962], [7.74, 7.245, 20.962]]}, "run_times": ["search of a film's placings with PET-MAD (72 atoms): 91 s on 16 vCPUs (AMD EPYC).", "r²SCAN+rVV10 relaxation of a slab, 5 runs (36 to 72 atoms): 100 to 1,323 s each on 16 vCPUs (AMD EPYC, Intel Xeon).", "r²SCAN+rVV10 levels of a slab (72 atoms): 175 s on 16 vCPUs (AMD EPYC)."]}